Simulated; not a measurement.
{"formula": "Sn2As2Se5", "space_group": "P-3m1", "property": "band gap under pressure", "method": {"name": "r²SCAN+rVV10, from cells of slightly less and more volume with the shape and atoms relaxed, at 0 K", "program": "dft", "known_error": "In our tests of r²SCAN on nine mostly stiff crystals without moments, the gap's dE/d ln V was on average 1.0 eV from the measured one and its dE/dP 7 meV per GPa, though a soft crystal's error per GPa can be many times that."}, "notes": ["Its molecules, chains or layers are only weakly bound to one another, so the modulus, and any slope per GPa, is rough.", "The slopes leave out spin–orbit coupling, which can change them."], "caution": "Some of these results are doubtful; see the notes after them.", "structure": {"cell": {"a": 3.957, "c": 16.295}, "sites": [["Sn", "2d", "1/3", "2/3", 0.115], ["As", "2c", 0, 0, 0.3322], ["Se", "1a", 0, 0, 0], ["Se", "2d", "1/3", "2/3", 0.4144], ["Se", "2d", "1/3", "2/3", 0.7742]], "relaxed_in": "r²SCAN+rVV10", "starting_structure": "a guess, made by putting other elements into a structure that a learned potential had relaxed, and scaling its cell"}, "values": {"gap_slope_with_pressure_meV_per_GPa": -19.0, "gap_slope_with_log_volume_eV": 0.76, "least_direct_gap_slope_with_log_volume_eV": 0.85, "hydrostatic_bulk_modulus_GPa": 40.2}, "ground_state": {"method": "r²SCAN+rVV10", "program": "dft", "energy_above_hull_meV_per_atom": 101, "band_gap_eV": 0.23, "band_gap_with_spin_orbit_eV": 0.2, "magnetic_order": "none"}, "notes_on_the_results": {"notes": ["With 1% less and more volume (steps of 0.01 in ln V), and the shape and atoms relaxed, the pressure changes by +0.43 and −0.38 GPa, which is a bulk modulus of 40.2 GPa. Each 1% of volume changes a by 0.18% and c by 0.64%.", "The r²SCAN+rVV10 gap changes by −8 meV when squeezed and by +7 meV when stretched, so dE/d ln V is 0.76 eV and dE/dP is −19.0 meV per GPa.", "The least direct gap changes by −9 meV when squeezed and by +8 meV when stretched, so its dE/d ln V is 0.85 eV and its dE/dP is −21.2 meV per GPa.", "Its elastic constants didn't settle whether the structure is mechanically stable, and these results are for it with its symmetry kept.", "A slope of under 1 eV in the volume is within the method's error, so even its sign is unsure.", "The remaining notes are on the crystal's structure and ground state.", "In r²SCAN+rVV10, a gap as narrow as this crystal's is often half the real one, or less."]}, "run_times": {"this_property": ["r²SCAN+rVV10 relaxation in a fixed cell, 7 runs (9 atoms, 225 k-points): from 7 s (1 step) to 13 s (5 steps) on 16 vCPUs (AMD EPYC), summing to 66 s.", "r²SCAN+rVV10 single point with band energies, 3 runs (9 atoms, 144 k-points, bands at 97 k-points): 8 to 9 s each on 16 vCPUs (AMD EPYC), summing to 26 s.", "Together these used 25 vCPU-minutes."]}}